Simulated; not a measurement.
{"formula": "VFeGe", "space_group": "C2/m", "property": "plasma frequency and Fermi velocity", "method": {"name": "r²SCAN", "program": "The DFT code and BoltzTraP2 26.3.1", "known_error": "In our tests on 28 metals, its plasma frequencies missed the measured ones by 13% in the median and were mostly too high, most of all in the magnets Fe and FeSn, at 1.7 and 2.6 times the measured."}, "notes": ["BoltzTraP2 interpolated the bands from 952 irreducible k-points. The sums over the Fermi surface are at 300 K, without spin–orbit coupling. The plasma frequency is Drude's, unscreened. All electrons are taken to have one mean free path λ, which isn't calculated. Correlations that make electrons heavier are left out.", "These are the figures of the magnetic order that is given, and can change much with that order.", "The remaining notes are on the crystal's structure and ground state.", "r²SCAN puts the magnetic metals Cr, Fe and Co too low in energy beside many of their compounds, so one that has been made can seem unstable, most of all where that element is among its competing phases.", "r²SCAN can give a metal moments that are too large, or that the real one lacks, and can choose the wrong order."], "caution": "The crystal's structure or ground state is in some doubt; see the notes after the results.", "structure": {"cell": {"a": 7.123, "b": 4.153, "c": 5.243, "beta": 90.82}, "sites": [["V", "2a", 0, 0, 0], ["V", "2c", 0, 0, 0.5], ["Fe", "4i", 0.324, 0, 0.2042], ["Ge", "4i", 0.3385, 0, 0.7252]], "relaxed_in": "r²SCAN", "starting_structure": "a calculated one from the Open Quantum Materials Database"}, "values": {"plasma_frequency_eV": 2.66, "rms_fermi_velocity_1e5_m_per_s": 2.37, "resistivity_times_mean_free_path_1e-16_ohm_m2": 17.6, "lowest_plasma_frequency_eV": 2.15, "highest_plasma_frequency_eV": 3.08, "resistivity_times_mean_free_path_along_best_axis_1e-16_ohm_m2": 13.6, "resistivity_times_mean_free_path_along_worst_axis_1e-16_ohm_m2": 24.4}, "ground_state": {"method": "r²SCAN", "program": "dft", "energy_above_hull_meV_per_atom": 103, "magnetic_order": "antiferromagnetic"}, "notes_on_the_results": {"notes": ["The plasma frequency is 3.08 eV along b, 2.65 at 27° from [101] and 2.15 at 9° from [10−1], with a root mean square of 2.66. On their own k-mesh, these sums have 0.62 states per eV and atom at the Fermi level.", "The resistivity times λ is 13.6 × 10⁻¹⁶ Ω m² along b, 18.0 at 15° from [101] and 24.4 at 2° from [10−1], with a harmonic mean of 17.6.", "The remaining notes are on the crystal's structure and ground state.", "The crystal's relaxation began in space group P6_3/mmc with 6 atoms in the primitive cell, and didn't keep that symmetry.", "Another structure of this formula, one built by analogy with a form of VNiGe, in space group Pnma, lies 51 meV per atom below the crystal.", "Against the structure on which the magnetic orders were first compared, the lowest one's relaxation strains the crystal by up to 1.3% and shifts atoms by up to 0.25 Å."]}, "run_times": {"this_property": ["r²SCAN single point with band energies, 6 runs (12 atoms, 576 k-points, spin-polarised): from 64 s (bands at 152 k-points) to 2.1 min (bands at 476 k-points) on 16 vCPUs (Intel Xeon), summing to 8.4 min.", "BoltzTraP2, band interpolation and Boltzmann transport, 3 runs (12 atoms, 16 bands): from 6 s (152 irreducible k-points) to 10 s (952 irreducible k-points) on 4 vCPUs (AMD EPYC), summing to 23 s.", "Together these used 2.3 vCPU-hours."]}}